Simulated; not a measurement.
{"series": "Ions by the loss of Br from TaCl2Brₙ, in the gas", "what_changes": "the number of Br ligands, n", "about": "These values are gathered from the members' own records, and the series may have further members that aren't given here. A pair of members is compared in the methods that have both. The methods disagree on it if two put it in opposite orders, each by more than any stated margin, and it's otherwise too close to tell if one is within that margin. Signs are counted likewise. A percentage is null where the mean size is within the margin. Agreement between methods doesn't show that they're right.", "quantities": [{"quantity": "the threshold at 0 K of dissociative attachment, with the electron on what is lost, in eV", "methods_and_checks": ["A threshold is the least energy that an electron has to bring for the parts at rest, with no barrier or resonance calculated, and a negative one means that the step gives out energy. Single points in PySCF, in a triple-zeta basis with diffuse functions (quadruple zeta for CCSD(T)), on ωB97X-D3(BJ) structures, with a shared spin–orbit shift and, unless the value is vertical, zero-point energy. A member may never have been made. Each ion has the lowest form that any start reached. Other isomers weren't searched for, and may lie lower. Thresholds of attachment aren't checked against measurements."], "members": [{"member": "e⁻ + TaCl2Br → TaCl2 + Br⁻", "note": "The methods disagree on the spin of TaCl2Br: the singlet is lower in ωB97M-V, by up to 0.04 eV. The relaxed TaCl2Br is taken as the triplet in every method. The methods disagree on the spin of TaCl2: the doublet is lower in ωB97M-V, by up to 0.03 eV. The relaxed TaCl2 is taken as the quartet in every method.", "ωB97M-V": 0.81, "PBE0-D3(BJ)": 0.8, "r²SCAN-D4": 0.83, "B2GP-PLYP-D3(BJ)": 0.89, "CCSD(T)": 0.72}, {"member": "e⁻ + TaCl2Br2 → TaCl2Br + Br⁻", "note": "The methods disagree on the spin of TaCl2Br: the singlet is lower in ωB97M-V, by up to 0.04 eV. The relaxed TaCl2Br is taken as the triplet in every method.", "ωB97M-V": 0.47, "PBE0-D3(BJ)": 0.56, "r²SCAN-D4": 0.58, "B2GP-PLYP-D3(BJ)": 0.69, "CCSD(T)": 0.48}, {"member": "e⁻ + TaCl2Br3 → TaCl2Br2 + Br⁻", "ωB97M-V": -0.55, "PBE0-D3(BJ)": -0.34, "r²SCAN-D4": -0.27, "B2GP-PLYP-D3(BJ)": -0.16, "CCSD(T)": -0.41}], "agreement": {"margin": 0.05, "all methods": {"on_each_member's_sign": {"agree": 3, "disagree": 0}, "on_each_pair's_order": {"agree": 3, "disagree": 0}}, "PBE0-D3(BJ) against ωB97M-V": {"on_each_member's_sign": {"agree": 3, "disagree": 0}, "on_each_pair's_order": {"agree": 3, "disagree": 0}, "mean_difference": 0.0967, "mean_absolute_difference_as_percent_of_the_mean_size": 16.9, "mean_absolute_difference_in_changes_between_members_as_percent_of_their_mean_size": 16.2}, "r²SCAN-D4 against ωB97M-V": {"on_each_member's_sign": {"agree": 3, "disagree": 0}, "on_each_pair's_order": {"agree": 3, "disagree": 0}, "mean_difference": 0.137, "mean_absolute_difference_as_percent_of_the_mean_size": 22.4, "mean_absolute_difference_in_changes_between_members_as_percent_of_their_mean_size": 19.1}, "B2GP-PLYP-D3(BJ) against ωB97M-V": {"on_each_member's_sign": {"agree": 3, "disagree": 0}, "on_each_pair's_order": {"agree": 3, "disagree": 0}, "mean_difference": 0.23, "mean_absolute_difference_as_percent_of_the_mean_size": 37.7, "mean_absolute_difference_in_changes_between_members_as_percent_of_their_mean_size": 22.8}, "CCSD(T) against ωB97M-V": {"on_each_member's_sign": {"agree": 3, "disagree": 0}, "on_each_pair's_order": {"agree": 3, "disagree": 0}, "mean_difference": 0.02, "mean_absolute_difference_as_percent_of_the_mean_size": 13.1, "mean_absolute_difference_in_changes_between_members_as_percent_of_their_mean_size": 16.9}}}, {"quantity": "the threshold at 0 K of dissociative ionisation, in eV", "methods_and_checks": ["A threshold is the least energy that an electron has to bring for the parts at rest, with no barrier or resonance calculated, and a negative one means that the step gives out energy. Single points in PySCF, in a triple-zeta basis with diffuse functions (quadruple zeta for CCSD(T)), on ωB97X-D3(BJ) structures, with a shared spin–orbit shift and, unless the value is vertical, zero-point energy. A member may never have been made. Each ion has the lowest form that any start reached. Other isomers weren't searched for, and may lie lower. The check that follows covers only the members that are marked as within it. On 16 measured thresholds of dissociative ionisation (of halomethanes, three hydrides and three carbonyls), ωB97M-V is off by a mean of 0.25 eV (2.1%), which passes the limit of 3% that was set beforehand, as do its trends."], "members": [{"member": "e⁻ + TaCl2Br → TaCl2⁺ + Br + 2 e⁻", "note": "The methods disagree on the spin of TaCl2Br: the singlet is lower in ωB97M-V, by up to 0.04 eV. The relaxed TaCl2Br is taken as the triplet in every method.", "ωB97M-V": 11.76, "PBE0-D3(BJ)": 11.82, "r²SCAN-D4": 11.85, "B2GP-PLYP-D3(BJ)": 11.83, "CCSD(T)": 11.81}, {"member": "e⁻ + TaCl2Br2 → TaCl2Br⁺ + Br + 2 e⁻", "ωB97M-V": 11.16, "PBE0-D3(BJ)": 11.21, "r²SCAN-D4": 11.2, "B2GP-PLYP-D3(BJ)": 11.21, "CCSD(T)": 11.12}, {"member": "e⁻ + TaCl2Br3 → TaCl2Br2⁺ + Br + 2 e⁻", "ωB97M-V": 9.83, "PBE0-D3(BJ)": 9.92, "r²SCAN-D4": 9.94, "B2GP-PLYP-D3(BJ)": 9.93, "CCSD(T)": 9.85}], "agreement": {"margin": 0.05, "all methods": {"on_each_member's_sign": {"agree": 3, "disagree": 0}, "on_each_pair's_order": {"agree": 3, "disagree": 0}}, "PBE0-D3(BJ) against ωB97M-V": {"on_each_member's_sign": {"agree": 3, "disagree": 0}, "on_each_pair's_order": {"agree": 3, "disagree": 0}, "mean_difference": 0.0667, "mean_absolute_difference_as_percent_of_the_mean_size": 0.6, "mean_absolute_difference_in_changes_between_members_as_percent_of_their_mean_size": 2.1}, "r²SCAN-D4 against ωB97M-V": {"on_each_member's_sign": {"agree": 3, "disagree": 0}, "on_each_pair's_order": {"agree": 3, "disagree": 0}, "mean_difference": 0.08, "mean_absolute_difference_as_percent_of_the_mean_size": 0.7, "mean_absolute_difference_in_changes_between_members_as_percent_of_their_mean_size": 3.6}, "B2GP-PLYP-D3(BJ) against ωB97M-V": {"on_each_member's_sign": {"agree": 3, "disagree": 0}, "on_each_pair's_order": {"agree": 3, "disagree": 0}, "mean_difference": 0.0733, "mean_absolute_difference_as_percent_of_the_mean_size": 0.7, "mean_absolute_difference_in_changes_between_members_as_percent_of_their_mean_size": 2.6}, "CCSD(T) against ωB97M-V": {"on_each_member's_sign": {"agree": 3, "disagree": 0}, "on_each_pair's_order": {"agree": 3, "disagree": 0}, "mean_difference": 0.01, "mean_absolute_difference_as_percent_of_the_mean_size": 0.3, "mean_absolute_difference_in_changes_between_members_as_percent_of_their_mean_size": 4.7}}}, {"quantity": "the threshold at 0 K of dissociative attachment, with the electron on what remains, in eV", "methods_and_checks": ["A threshold is the least energy that an electron has to bring for the parts at rest, with no barrier or resonance calculated, and a negative one means that the step gives out energy. Single points in PySCF, in a triple-zeta basis with diffuse functions (quadruple zeta for CCSD(T)), on ωB97X-D3(BJ) structures, with a shared spin–orbit shift and, unless the value is vertical, zero-point energy. A member may never have been made. Each ion has the lowest form that any start reached. Other isomers weren't searched for, and may lie lower. Thresholds of attachment aren't checked against measurements."], "members": [{"member": "e⁻ + TaCl2Br → TaCl2⁻ + Br", "note": "The methods disagree on the spin of TaCl2Br: the singlet is lower in ωB97M-V, by up to 0.04 eV. The relaxed TaCl2Br is taken as the triplet in every method. The methods disagree on the spin of TaCl2⁻: the singlet is lower in r²SCAN-D4, by up to 0.10 eV. The relaxed TaCl2⁻ is taken as the triplet in every method.", "ωB97M-V": 2.34, "PBE0-D3(BJ)": 2.72, "r²SCAN-D4": 2.96, "B2GP-PLYP-D3(BJ)": 2.56, "CCSD(T)": 2.37}, {"member": "e⁻ + TaCl2Br2 → TaCl2Br⁻ + Br", "ωB97M-V": 2.17, "PBE0-D3(BJ)": 2.28, "r²SCAN-D4": 2.44, "B2GP-PLYP-D3(BJ)": 2.49, "CCSD(T)": 2.21}, {"member": "e⁻ + TaCl2Br3 → TaCl2Br2⁻ + Br", "ωB97M-V": 0.6, "PBE0-D3(BJ)": 0.99, "r²SCAN-D4": 1.2, "B2GP-PLYP-D3(BJ)": 1.2, "CCSD(T)": 0.87}], "agreement": {"margin": 0.05, "all methods": {"on_each_member's_sign": {"agree": 3, "disagree": 0}, "on_each_pair's_order": {"agree": 3, "disagree": 0}}, "PBE0-D3(BJ) against ωB97M-V": {"on_each_member's_sign": {"agree": 3, "disagree": 0}, "on_each_pair's_order": {"agree": 3, "disagree": 0}, "mean_difference": 0.293, "mean_absolute_difference_as_percent_of_the_mean_size": 17.2, "mean_absolute_difference_in_changes_between_members_as_percent_of_their_mean_size": 16.1}, "r²SCAN-D4 against ωB97M-V": {"on_each_member's_sign": {"agree": 3, "disagree": 0}, "on_each_pair's_order": {"agree": 3, "disagree": 0}, "mean_difference": 0.497, "mean_absolute_difference_as_percent_of_the_mean_size": 29.2, "mean_absolute_difference_in_changes_between_members_as_percent_of_their_mean_size": 20.1}, "B2GP-PLYP-D3(BJ) against ωB97M-V": {"on_each_member's_sign": {"agree": 3, "disagree": 0}, "on_each_pair's_order": {"agree": 3, "disagree": 0}, "mean_difference": 0.38, "mean_absolute_difference_as_percent_of_the_mean_size": 22.3, "mean_absolute_difference_in_changes_between_members_as_percent_of_their_mean_size": 21.8}, "CCSD(T) against ωB97M-V": {"on_each_member's_sign": {"agree": 3, "disagree": 0}, "on_each_pair's_order": {"agree": 3, "disagree": 0}, "mean_difference": 0.113, "mean_absolute_difference_as_percent_of_the_mean_size": 6.7, "mean_absolute_difference_in_changes_between_members_as_percent_of_their_mean_size": 13.8}}}]}